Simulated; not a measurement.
{"formula": "Hg2OsF8", "space_group": "P-1", "property": "band gap", "method": {"name": "HSE06, without phonons or spin–orbit coupling", "program": "dft", "known_error": "In our one test on a magnet of a 4d or 5d metal HSE06's gap was about 2 eV wider than the measured one, and in 44 magnetic insulators of 3d metals it missed by 0.7 eV on average."}, "notes": ["Whether the gap is direct is judged in the zone of the magnetic cell, which is twice as large as the crystal's primitive cell and folds its bands.", "Spin–orbit coupling, which is left out, may change this gap.", "The remaining notes are on the crystal's structure and ground state.", "The magnetic orders were compared without spin–orbit coupling, which is strong on Os, and can change which is lowest.", "r²SCAN can choose the wrong magnetic order, or give one to a crystal that really has none."], "caution": "The crystal's structure or ground state is in some doubt; see the notes after the results.", "structure": {"cell": {"a": 4.536, "b": 5.797, "c": 6.624, "alpha": 72.04, "beta": 83.4, "gamma": 77.36}, "sites": [["Hg", "2i", 0.1877, 0.6382, 0.6449], ["Os", "1a", 0, 0, 0], ["F", "2i", 0.1036, 0.986, 0.2843], ["F", "2i", 0.251, 0.6946, 0.9644], ["F", "2i", 0.2953, 0.1905, 0.8654], ["F", "2i", 0.288, 0.4115, 0.4122]], "relaxed_in": "r²SCAN", "starting_structure": "a calculated one from the Alexandria database"}, "values": {"band_gap_eV": 1.43, "gap_type": "indirect", "least_direct_gap_eV": 1.5, "band_gap_with_spin_orbit_eV": null}, "ground_state": {"method": "r²SCAN", "program": "dft", "energy_above_hull_meV_per_atom": 26, "band_gap_eV": 0.51, "band_gap_with_spin_orbit_eV": 0.52, "magnetic_order": "antiferromagnetic"}, "notes_on_the_results": {"notes": ["HSE06 with spin–orbit coupling isn't set up here for magnets. The change that the coupling makes in r²SCAN would leave a gap of 1.45 eV, but what it does to this partly filled shell there needn't hold in HSE06.", "The remaining notes are on the crystal's structure and ground state.", "By the formula's charges, its Os has four 5d electrons, and in an octahedron spin–orbit coupling usually leaves such an ion with no moment (J = 0). So the real crystal may well have no moments on Os, and no order of them. In our tests K₂OsBr₆ and Ba₂YIrO₆ kept their moments even with the coupling, though both are really non-magnetic (Warzanowski et al., doi:10.1103/PhysRevB.108.125120, 2023; and Hammerath et al., arXiv:1707.06027, 2017)."]}, "run_times": {"this_property": ["HSE06 single point with band energies (22 atoms, 24 k-points, bands at 8 k-points, spin-polarised): 28 s on 16 vCPUs (AMD EPYC)."]}}